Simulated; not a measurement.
{"formula": "ScPdCuZn", "space_group": "F-43m", "property": "relaxed structure and formation energy", "method": {"name": "r²SCAN", "program": "dft", "known_error": "On alloys and other crystals with few anions or none in our tests, it missed measured formation enthalpies by 0.05 eV per atom and volumes by 1.5% on average. Its competing phases and elements may have used any of our builds. Put on one zero, their energies agreed within 0.13 meV per atom in nine of ten, but about one magnetic run in fifty ended in another state."}, "notes": ["A learned potential took the relaxation's first steps, and DFT finished it. No distortion of lower symmetry was looked for, except any that an order of spins or orbitals brings, so the crystal may be unstable against one.", "The hull is built from a list of measured and predicted phases of these elements, in the same method. Most of those were relaxed by a learned potential and then loosely by DFT, which in a few left the potential's cell as it was.", "In our tests the cohesive energies of 22 transition metals missed by 0.4 eV per atom on average, and a compound carries its elements' errors in proportion.", "The states at the Fermi level are averaged over about 0.1 eV.", "The formation energy is relative to hcp Sc (ferromagnetic in r²SCAN, unlike the real metal; the moments lower that metal by about 40 meV per Sc atom), fcc Pd (ferromagnetic in r²SCAN, unlike the real metal; the moments lower that metal by about 10 meV per Pd atom), fcc Cu and hcp Zn.", "Our list of phases has no other structure of this formula, so none was compared."], "values": {"formation_energy_eV_per_atom": -0.508, "energy_above_hull_meV_per_atom": 58, "cohesive_energy_eV_per_atom": 3.88, "band_gap_eV": 0.0, "states_at_fermi_level_per_eV_per_atom": 0.49, "unenhanced_sommerfeld_coefficient_mJ_per_K2_per_mol_of_atoms": 1.15, "density_g_per_cm3": 7.65, "volume_Å3_per_atom": 15.21, "magnetic_order": "none", "dimensions_of_bonding": 3, "is_polar": false, "nearest_neighbours_Å": {"Pd–Zn": 2.7, "Sc–Cu": 2.7, "Sc–Pd": 2.7}, "neighbours": {"Sc": "4 Pd at 2.70 Å, 4 Cu at 2.70 Å and 6 Zn at 3.12 Å", "Pd": "4 Sc at 2.70 Å, 4 Zn at 2.70 Å and 6 Cu at 3.12 Å", "Cu": "4 Sc at 2.70 Å, 4 Zn at 2.70 Å and 6 Pd at 3.12 Å", "Zn": "4 Pd at 2.70 Å, 4 Cu at 2.70 Å and 6 Sc at 3.12 Å"}, "lowest_mixture_of_other_formulas": [{"formula": "ScCu4Zn", "space_group": "F-43m", "share_of_atoms": 0.375, "formation_energy_eV_per_atom": -0.23, "structure_is_from": "OQMD"}, {"formula": "ScPdZn", "space_group": "Cmcm", "share_of_atoms": 0.375, "formation_energy_eV_per_atom": -0.739, "structure_is_from": "the Materials Project"}, {"formula": "ScPd2Zn", "space_group": "I4/mmm", "share_of_atoms": 0.25, "formation_energy_eV_per_atom": -0.81, "structure_is_from": "OQMD"}], "energy_above_that_mixture_meV_per_atom": 58}, "structure": {"cell": {"a": 6.243}, "sites": [["Sc", "4a", 0, 0, 0], ["Pd", "4c", 0.25, 0.25, 0.25], ["Cu", "4d", 0.75, 0.75, 0.75], ["Zn", "4b", 0.5, 0.5, 0.5]], "relaxed_in": "r²SCAN", "before_relaxation": {"source": "a calculated one from the Open Quantum Materials Database", "space_group": "F-43m", "cell": {"a": 6.297}, "sites": [["Sc", "4a", 0, 0, 0], ["Pd", "4c", 0.25, 0.25, 0.25], ["Cu", "4d", 0.75, 0.75, 0.75], ["Zn", "4b", 0.5, 0.5, 0.5]]}}, "notes_on_the_results": {"notes": ["No lower state came from starting with parallel or opposed spins."]}, "run_times": {"relaxation_and_ground_state": ["The learned potential PET-MAD, first guess at the structure, which DFT may not use (4 atoms): 10 s on 4 vCPUs (AMD EPYC).", "r²SCAN single point, 7 runs: from 5 s (4 atoms, 8×8×8 k-mesh, light settings) to 17 s (8 atoms, 256 k-points, spin-polarised, light settings) on 4 vCPUs (AMD EPYC), summing to 61 s.", "r²SCAN relaxation, 2 runs (4 atoms, 4 steps): 8 s (9×9×9 k-mesh) and 19 s (15×15×15 k-mesh) on 4 vCPUs (AMD EPYC).", "r²SCAN single point with band energies (4 atoms, 9×9×9 k-mesh, bands at 132 k-points): 11 s on 4 vCPUs (AMD EPYC).", "Together these used 7.3 vCPU-minutes."]}}